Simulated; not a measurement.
{"reaction": "[Ce(H₂O)₈]³⁺ + C₆H₄O₂²⁻ ⇌ [Ce(C₆H₄O₂)(H₂O)₆]⁺ + 2 H₂O", "what": "Binding of C₆H₄O₂²⁻, to give Ce(III) with 1 × catecholate, at a net charge of +1", "ligand": {"name": "catecholate", "as_a_neutral_molecule": "C₆H₆O₂", "SMILES_without_its_movable_protons,_and_with_its_donors_numbered": "[O-:1]c1ccccc1[O-:2]"}, "about": "An equilibrium in water at 25 °C and infinite dilution, of the sort that decides what wet etches, cleans and polishes dissolve and keep in solution. A complex here has one central atom, and is given in its lowest form found, with whatever number of bound waters that has. Ions and ligands are crossed to fill series, so many of these species would really precipitate, polymerise or react further, or form too slowly to be seen, and none of that is considered.", "series": ["Binding of C₆H₄O₂²⁻, to give M(III) with 1 × catecholate, at a net charge of +1", "Binding of L, with a charge of −2, to give Ce(III) with 1 × L, at a net charge of +1", "Binding of C₆H₄O₂²⁻, to give Ce(III) with n × catecholate, at a net charge of +3 − 2n"], "method": {"solvent": "There are two models of the water, both inside a continuum. The fuller one gives each solute 12 explicit outer waters, beyond any that are bound to its centre. The other has no outer waters. The continuum has no hydrogen bonds, and hydrates small or highly charged ions too weakly, so without outer waters a reaction that neutralises charge is often too favourable by many powers of ten.", "structures": "The learned potential OrbMol-v2, with a cheap continuum and corrections from DFT, searched the number of bound waters, the donors, the protons' places, the shape and the conformation. The lowest forms were then relaxed in B3LYP-D4 by PySCF, in C-PCM water with SMD's radii, with def2-SVP on H to F, def2-TZVP on heavier atoms (less the main groups' f functions), and diffuse functions on N, chalcogens and halogens. They were ranked by their free energy in ωB97M-V, the main method, less 8 kJ/mol for each bound water, which is our estimate of its gain from outer waters. The lowest was given outer waters, as were any close second and any likely form with one or two more bound waters, which may last only among outer ones. The lowest of those was then taken, by that method and the potential's vibrations, or by DFT's own where those were in doubt. It's used in every method. The model with no outer waters uses the form from which that cluster was begun, which needn't be its own lowest. Except under its clusters, a species is described below as it is with no outer waters.", "outer_waters": "The learned potential searched about 250 arrangements of the outer waters on that form, and B3LYP-D4 relaxed the whole of the likeliest cluster in which the solute keeps its protons and ligands. Its vibrations are from one-sided differences of DFT's forces, less the potential's estimate of their anharmonic error. A solute X has the chemical potential of X(H₂O)₁₂, less that of (H₂O)₁₂ at a twelfth of the liquid's concentration. One minimum so stands for the liquid's many arrangements. Bound waters may come off as it relaxes, which leaves more than 12 outer ones, and those further ones are subtracted at water's own chemical potential. The solute's conformation isn't searched again among the waters, so it may keep an inner hydrogen bond that they would really open. A free ligand, or an ion with only water's ligands, usually has the mean of two or three independent searches. Any CCSD(T) value with outer waters is ωB97M-V's, plus what CCSD(T) changes in the reaction without them, in which each proton is for this counted as H₃O⁺ less H₂O. There is none if a species has another form among the waters.", "free_energies": "All methods share the terms for nuclear motion: a rigid rotor with B3LYP-D4's unscaled harmonic vibrations, from differences of its forces, with Grimme's free-rotor entropy for modes under about 100 cm⁻¹. Small imaginary wavenumbers, which waters' nearly free turns often give, count as real. The terms include the spin's multiplicity and the symmetry number, which for a complex and its clusters is that of its donors on the nearest ideal polyhedron, halved if it's chiral and its ligand isn't. A linear complex has the whole molecule's, if that is larger. Other forms, conformers and orbital degeneracy aren't counted. Solutes are at 1 mol/L, and water is the pure liquid.", "stand_ins": "So it searched again, with a closed-shell element standing in for the centre, for the forms and outer waters of [Ce(H₂O)₈]³⁺, and for the forms and outer waters of [Ce(C₆H₄O₂)(H₂O)₇]⁺. DFT relaxed both results with the real element, and the second was taken if it was clearly lower or a new form.", "energies": "Final energies are single points by PySCF, in the def2-TZVPD basis with density fitting, in SMD's continuum of water at 25 °C, with SMD18's radii for Br and I and at least 2 Å for each metal. Elements past Kr have def2's scalar-relativistic core potentials, and there is no other relativity, no spin–orbit coupling and no counterpoise correction. The second continuum is C-PCM, with 1.2 times the van der Waals radii (1.32 Å for H, and at least 2.4 Å for metals) and no surface tensions. The values in a vacuum are on the same structures. There most ions with two or more negative charges don't bind their last electrons, which only the basis holds in. Ce has def2-TZVP, with no diffuse functions. Open shells are unrestricted. Several fillings of the centre's open shell were tried where its levels lie close. ", "water": "With outer waters, a water molecule's chemical potential is the step from (H₂O)₁₂ to (H₂O)₁₃, by the means of about 16 searches of each. Without them, it's that of one molecule in the continuum, at 55.34 mol/L.", "properties": "Charges, spins and Wiberg's bond orders are of ωB97M-V's orbitals in SMD, in intrinsic atomic orbitals that are built on the free atoms' Hartree–Fock orbitals. The frontier levels are that calculation's too, where the lowest empty one is often a diffuse state, and the dipole is about the centre of mass.", "tests": "Of 464 species that were searched again with twice the starts, 13 came out over 14 kJ/mol lower with outer waters, which is 2.5 powers of ten in a constant, and 13 as much higher. The largest fall was 25 kJ/mol. Of 925 searches of outer waters on ions that had several, 1 ended over 25 kJ/mol above their middle one, or the lower of two. Such a stray is left out, but wouldn't be noticed in a complex with a ligand, which nearly always has only one. In 189 reactions with no outer waters, ωB97M-V/def2-QZVPPD was 2.9 kJ/mol from the main method on average (4.2% of their free energies' mean size). In 189 reactions with no outer waters, ωB97M-V by Psi4 was 0.9 kJ/mol from the main method on average (1.3% of their free energies' mean size).", "runs": "The runs below include those on rival forms, whose warnings needn't apply to the forms that are used."}, "results": [{"model": "with 12 outer waters", "equation": "[Ce(H₂O)₈]³⁺ + C₆H₄O₂²⁻ ⇌ [Ce(C₆H₄O₂)(H₂O)₆]⁺ + 2 H₂O", "known_error": "Against 553 binding constants that were measured, or follow from measured constants, ωB97M-V's values with 12 outer waters were 2.5 powers of ten off on average (50% of their mean size), with a mean error of +1.8. The other methods' average misses were: PBE0-D3(BJ) 3.3, r²SCAN-D4 2.9, CCSD(T) 2.5 (on 131). Between like-charged cases that differ only in the ion or the ligand, the 2741 changes were off by 67% of their measured mean size, and 92% of the 1754 of a power of ten or more had the right sign. Within one oxidation state, the 2708 changes were off by 67% of their measured mean size, and 92% of the 1736 of a power of ten or more had the right sign. The check of ωB97M-V, whose marks were 2 powers of ten, 50% and 85%, was missed. For the 172 with a ligand that we class, like this one, as binding by two donors, the mean error was +2.3, with a standard deviation of 1.8. For the 22 with this case's charges, the mean error was +1.6, with a standard deviation of 1.7. For the 12 with this ion, the mean error was +1.8, with a standard deviation of 2.0. For the 9 with this ligand, the mean error was +2.7, with a standard deviation of 2.2.", "scatter": "Independent searches of one solute's outer waters scatter by about 6 kJ/mol, which here is a standard deviation of about 1.4 in the value.", "log₁₀ K of binding": {"ωB97M-V": 14.2, "PBE0-D3(BJ)": 14.4, "r²SCAN-D4": 13.9}, "agreement": "The 3 methods agree in sign, and span 0.5, or 4% of ωB97M-V's value. They share the structures and the model of the water, whose errors aren't in that spread."}, {"model": "with no outer waters", "equation": "[Ce(H₂O)₈]³⁺ + C₆H₄O₂²⁻ ⇌ [Ce(C₆H₄O₂)(H₂O)₇]⁺ + H₂O", "known_error": "Against 553 binding constants that were measured, or follow from measured constants, ωB97M-V's values with no outer waters were 9.3 powers of ten off on average (185% of their mean size), with a mean error of +9.3. The other methods' average misses were: PBE0-D3(BJ) 10.0, r²SCAN-D4 10.1, LC-ωPBE-D3(BJ) 10.4, CCSD(T) 9.1 (on 188). Between like-charged cases that differ only in the ion or the ligand, the 2741 changes were off by 121% of their measured mean size, and 93% of the 1754 of a power of ten or more had the right sign. Within one oxidation state, the 2708 changes were off by 120% of their measured mean size, and 93% of the 1736 of a power of ten or more had the right sign. The check of ωB97M-V, whose marks were 2 powers of ten, 50% and 85%, was missed. For the 172 with a ligand that we class, like this one, as binding by two donors, the mean error was +9.8, with a standard deviation of 4.6. For the 22 with this case's charges, the mean error was +14.4, with a standard deviation of 6.3. For the 12 with this ion, the mean error was +8.8, with a standard deviation of 4.4. For the 9 with this ligand, the mean error was +15.7, with a standard deviation of 6.3.", "log₁₀ K of binding": {"ωB97M-V": 24.2, "PBE0-D3(BJ)": 24.1, "r²SCAN-D4": 25.1, "LC-ωPBE-D3(BJ)": 24.0}, "agreement": "The 4 methods agree in sign, and span 1.1, or 5% of ωB97M-V's value. They share the structures and the model of the water, whose errors aren't in that spread.", "in_another_continuum": {"ωB97M-V in C-PCM": 42.4}}], "free_energy's_parts_kJ_per_mol": {"ωB97M-V energy in a vacuum": -2499.9, "ωB97M-V SMD solvation": 2333.6, "B3LYP-D4 nuclear motion, with spin and symmetry": 28.1, "total with no outer waters": -138.3, "ωB97M-V change to the model with outer waters": 57.5, "total with 12 outer waters": -80.8}, "species": [{"species": "[Ce(H₂O)₈]³⁺", "spin": "doublet", "spins_tried": ["doublet"], "ωB97M-V_⟨S²⟩": 0.75, "coordination_number": 8, "shape": "square antiprismatic", "bonds_to_the_centre": [{"donor": "H₂O", "B3LYP-D4_lengths_Å": [2.553, 2.557, 2.558, 2.562, 2.57, 2.571, 2.587, 2.587], "ωB97M-V_bond_orders": [0.32, 0.32, 0.32, 0.32, 0.31, 0.31, 0.3, 0.3]}], "ωB97M-V_charges_e": {"Ce": 1.59, "H₂O, on average": 0.18}, "ωB97M-V_spin_on_the_centre": 1.0, "most_positive_proton": {"on": "O", "ωB97M-V_charge_e": 0.432, "B3LYP-D4_bond_length_Å": 0.971}, "ωB97M-V_levels_eV": {"highest filled": -9.406, "lowest empty": 0.148}, "ωB97M-V_dipole_D": 0.64, "ωB97M-V_SMD_solvation_energy_kJ_per_mol": -1853.2, "B3LYP-D4_zero_point_energy_kJ_per_mol": 493.0, "symmetry_number": 8, "searched": {"relaxations by the learned potential": 528, "constitutions ranked by DFT": 22, "forms that DFT began to relax": 13}, "other_forms": [{"form": "[Ce(H₂O)₉]³⁺", "spin": "doublet", "shape": "tricapped trigonal prismatic", "donors": {"H₂O": 9}, "free_energy_above_it_with_no_outer_waters_kJ_per_mol": {"ωB97M-V": -2.5, "PBE0-D3(BJ)": 3.0, "r²SCAN-D4": -5.6, "LC-ωPBE-D3(BJ)": 4.5}}, {"form": "[Ce(H₂O)₇]³⁺", "spin": "doublet", "shape": "capped octahedral", "donors": {"H₂O": 7}, "free_energy_above_it_with_no_outer_waters_kJ_per_mol": {"ωB97M-V": 10.2, "PBE0-D3(BJ)": 6.1, "r²SCAN-D4": 14.4, "LC-ωPBE-D3(BJ)": 4.2}}], "forms_compared_with_outer_waters": {"about": "Each is from its own search, and as DFT left it. ", "forms": [{"form": "[Ce(H₂O)₈]³⁺", "spin": "doublet", "shape": "square antiprismatic", "donors": {"H₂O": 8}}, {"form": "[Ce(H₂O)₉]³⁺", "spin": "doublet", "shape": "capped square antiprismatic", "donors": {"H₂O": 9}}]}, "its_clusters_with_outer_waters": [{"hydrogen_bonds_given_to_the_outer_waters": 15, "hydrogen_bonds_taken_from_them": 6, "ωB97M-V_charge_on_them_e": 0.63, "B3LYP-D4_bonds_to_the_centre_Å": {"H₂O": [2.527, 2.54, 2.597, 2.598, 2.6, 2.601, 2.615, 2.618]}, "ωB97M-V_chemical_potential_less_that_with_no_outer_waters_kJ_per_mol": -4.1}, {"hydrogen_bonds_given_to_the_outer_waters": 15, "hydrogen_bonds_taken_from_them": 2, "ωB97M-V_charge_on_them_e": 0.85, "B3LYP-D4_bonds_to_the_centre_Å": {"H₂O": [2.527, 2.531, 2.538, 2.554, 2.568, 2.568, 2.625, 2.665]}, "ωB97M-V_chemical_potential_less_that_with_no_outer_waters_kJ_per_mol": -20.2}]}, {"species": "C₆H₄O₂²⁻", "spin": "singlet", "ωB97M-V_most_negative_donor's_charge_e": -0.92, "ωB97M-V_levels_eV": {"highest filled": -6.271, "lowest empty": 1.374}, "ωB97M-V_dipole_D": 12.17, "ωB97M-V_SMD_solvation_energy_kJ_per_mol": -926.7, "B3LYP-D4_zero_point_energy_kJ_per_mol": 218.0, "symmetry_number": 2, "searched": {"relaxations by the learned potential": 132, "constitutions ranked by DFT": 1, "forms that DFT began to relax": 3}, "its_clusters_with_outer_waters": [{"hydrogen_bonds_given_to_the_outer_waters": 0, "hydrogen_bonds_taken_from_them": 6, "ωB97M-V_charge_on_them_e": -0.68, "ωB97M-V_chemical_potential_less_that_with_no_outer_waters_kJ_per_mol": -67.7}, {"hydrogen_bonds_given_to_the_outer_waters": 0, "hydrogen_bonds_taken_from_them": 6, "ωB97M-V_charge_on_them_e": -0.68, "ωB97M-V_chemical_potential_less_that_with_no_outer_waters_kJ_per_mol": -67.4}, {"hydrogen_bonds_given_to_the_outer_waters": 0, "hydrogen_bonds_taken_from_them": 6, "ωB97M-V_charge_on_them_e": -0.65, "ωB97M-V_chemical_potential_less_that_with_no_outer_waters_kJ_per_mol": -65.4}]}, {"species": "[Ce(C₆H₄O₂)(H₂O)₇]⁺", "spin": "doublet", "spins_tried": ["doublet"], "ωB97M-V_⟨S²⟩": 0.75, "coordination_number": 9, "shape": "tricapped trigonal prismatic", "bonds_to_the_centre": [{"donor": "phenolic O of C₆H₄O₂", "B3LYP-D4_lengths_Å": [2.397, 2.417], "ωB97M-V_bond_orders": [0.51, 0.48]}, {"donor": "H₂O", "B3LYP-D4_lengths_Å": [2.625, 2.635, 2.638, 2.64, 2.653, 2.728, 2.728], "ωB97M-V_bond_orders": [0.27, 0.27, 0.27, 0.27, 0.26, 0.22, 0.22]}], "ωB97M-V_charges_e": {"Ce": 1.39, "C₆H₄O₂": -1.26, "H₂O, on average": 0.12}, "ωB97M-V_spin_on_the_centre": 1.01, "most_positive_proton": {"on": "O", "ωB97M-V_charge_e": 0.426, "B3LYP-D4_bond_length_Å": 0.97}, "ωB97M-V_levels_eV": {"highest filled": -7.257, "lowest empty": 0.335}, "ωB97M-V_dipole_D": 19.87, "ωB97M-V_SMD_solvation_energy_kJ_per_mol": -415.5, "B3LYP-D4_zero_point_energy_kJ_per_mol": 659.4, "symmetry_number": 0.5, "searched": {"relaxations by the learned potential": 640, "constitutions ranked by DFT": 114, "forms that DFT began to relax": 36}, "other_forms": [{"form": "[Ce(C₆H₄O₂)(H₂O)₅]⁺", "spin": "doublet", "shape": "capped trigonal prismatic", "donors": {"phenolic O of C₆H₄O₂": 2, "H₂O": 5}, "free_energy_above_it_with_no_outer_waters_kJ_per_mol": {"ωB97M-V": -10.4, "PBE0-D3(BJ)": -17.4, "r²SCAN-D4": -8.4, "LC-ωPBE-D3(BJ)": -20.6}}, {"form": "[Ce(C₆H₄O₂)(H₂O)₇]⁺", "spin": "doublet", "shape": "dodecahedral", "donors": {"phenolic O of C₆H₄O₂": 1, "H₂O": 7}, "free_energy_above_it_with_no_outer_waters_kJ_per_mol": {"ωB97M-V": 19.6, "PBE0-D3(BJ)": 11.7, "r²SCAN-D4": 13.0, "LC-ωPBE-D3(BJ)": 15.6}}], "B3LYP-D4_harmonic_wavenumbers_cm⁻¹": "16 22 40 43 57 66 67 73 81 85 87 92 97 102 107 112 119 133 142 160 168 178 179 184 196 205 211 217 231 234 275 280 303 316 319 320 324 331 358 377 386 394 400 404 415 429 479 523 585 589 609 701 723 754 766 806 868 876 936 976 1043 1105 1140 1225 1284 1287 1352 1466 1511 1559 1562 1566 1567 1570 1572 1578 1609 1617 3155 3160 3171 3183 3418 3454 3736 3752 3754 3762 3762 3811 3811 3826 3832 3833 3840 3841", "B3LYP-D4_atoms_Å": "Ce 0.000 0.000 0.000; O -0.122 0.491 2.363; C 0.997 0.903 2.978; C 1.032 1.294 4.325; C 2.232 1.711 4.926; C 3.412 1.740 4.178; C 3.395 1.352 2.827; C 2.206 0.934 2.210; O 2.139 0.558 0.926; H 0.102 1.265 4.901; H 2.236 2.012 5.977; H 4.350 2.063 4.638; H 4.313 1.371 2.232; O -0.305 2.603 0.147; O -1.572 0.811 -1.977; O -2.487 0.106 0.878; O -0.799 -2.042 -1.460; O 1.542 0.983 -1.901; O 2.066 -1.741 -0.379; O -0.325 -2.075 1.741; H -1.372 0.417 -2.841; H 0.212 3.092 -0.513; H 1.945 -2.539 0.158; H -0.349 -1.306 2.360; H 1.621 0.452 -2.710; H -2.368 0.460 1.776; H -1.759 -2.095 -1.592; H -3.066 0.739 0.427; H -1.224 -2.438 1.742; H 2.441 1.028 -1.538; H -0.539 -2.919 -1.138; H -1.560 1.769 -2.131; H 2.504 -1.091 0.218; H 0.013 2.927 1.005", "forms_compared_with_outer_waters": {"about": "Each is from its own search, and as DFT left it. Their free energies are by ωB97M-V and the learned potential's vibrations, and are unsure by about 10 kJ/mol. ", "forms": [{"form": "[Ce(C₆H₄O₂)(H₂O)₆]⁺", "spin": "doublet", "shape": "dodecahedral", "donors": {"phenolic O of C₆H₄O₂": 2, "H₂O": 6}, "free_energy_kJ_per_mol": 0}, {"form": "[Ce(C₆H₄O₂)(H₂O)₅]⁺", "spin": "doublet", "shape": "pentagonal bipyramidal", "donors": {"phenolic O of C₆H₄O₂": 2, "H₂O": 5}, "free_energy_kJ_per_mol": 27}]}, "its_clusters_with_outer_waters": [{"its_form_in_this_cluster": {"form": "[Ce(C₆H₄O₂)(H₂O)₆]⁺", "spin": "doublet", "shape": "dodecahedral", "donors": {"phenolic O of C₆H₄O₂": 2, "H₂O": 6}}, "hydrogen_bonds_given_to_the_outer_waters": 12, "hydrogen_bonds_taken_from_them": 8, "ωB97M-V_charge_on_them_e": 0.16, "B3LYP-D4_bonds_to_the_centre_Å": {"phenolic O of C₆H₄O₂": [2.421, 2.424], "H₂O": [2.561, 2.622, 2.63, 2.634, 2.663, 2.678]}, "ωB97M-V_chemical_potential_less_that_with_no_outer_waters_kJ_per_mol": -30.5}], "the_first_cluster's_B3LYP-D4_atoms_Å": "Ce 0.000 0.000 0.000; O -0.186 0.008 2.413; C 0.830 0.513 3.146; C 0.805 0.566 4.544; C 1.881 1.120 5.258; C 2.986 1.624 4.568; C 3.022 1.578 3.165; C 1.956 1.027 2.436; O 1.933 0.960 1.102; H -0.068 0.169 5.069; H 1.848 1.154 6.351; H 3.827 2.058 5.116; H 3.881 1.974 2.616; O -0.472 2.587 -0.029; O -1.283 0.396 -2.317; O -2.562 0.045 0.613; O -1.003 -2.231 -0.761; O 1.727 0.765 -1.877; O 1.854 -1.839 -0.236; O -0.725 -2.580 2.901; H -0.709 0.001 -3.010; H 0.326 3.003 -0.441; H 1.768 -2.532 0.467; H -0.519 -1.615 2.768; H 1.498 0.270 -2.698; H -2.767 0.693 1.321; H -1.962 -2.403 -0.906; H -3.193 0.167 -0.131; H -1.623 -2.675 2.518; H 2.621 0.474 -1.600; H -0.578 -3.119 -0.778; H -1.391 1.355 -2.525; H 2.731 -1.409 -0.135; H -0.540 2.977 0.881; O 0.687 -0.796 -3.870; H 1.028 -1.672 -3.558; H 0.877 -0.749 -4.819; O -0.663 3.557 2.523; H 0.169 3.284 2.941; H -1.317 2.878 2.817; O 1.257 -3.777 1.554; H 1.877 -4.160 2.192; H 0.509 -3.382 2.087; O -3.709 -2.805 -1.051; H -3.960 -1.902 -1.342; H -3.786 -2.780 -0.074; O -2.331 1.433 2.956; H -2.782 1.188 3.776; H -1.546 0.812 2.865; O -3.896 -0.125 -1.768; H -4.508 0.464 -2.233; H -3.001 0.033 -2.158; O 1.706 3.458 -1.430; H 1.774 2.532 -1.762; H 1.447 3.989 -2.198; O -3.296 -2.384 1.708; H -4.008 -2.253 2.354; H -3.061 -1.478 1.390; O 0.217 -4.723 -0.847; H 0.678 -4.552 0.004; H 0.827 -4.395 -1.537; O 1.687 -3.050 -2.664; H 1.838 -2.592 -1.797; H 2.568 -3.293 -2.985; O -1.909 3.050 -2.328; H -1.402 3.709 -2.826; H -1.501 3.042 -1.431; O 3.876 -0.006 -0.284; H 4.786 0.197 -0.023; H 3.259 0.474 0.357"}], "run_times": ["a search by a learned potential (OrbMol-v2, with a cheap continuum), with single points by B3LYP-D4 in C-PCM water in PySCF, 4 runs (3 to 34 atoms): 18 to 2,082 s each on 8 vCPUs (AMD EPYC, Intel Xeon).", "relaxation of the likeliest forms by B3LYP-D4 in C-PCM water, in PySCF, 9 runs (28 to 37 atoms): 551 to 6,766 s each on 16 vCPUs (AMD EPYC, Intel Xeon).", "a search by a learned potential (OrbMol-v2, with a cheap continuum), with single points and forces by B3LYP-D4 in C-PCM water in PySCF, 3 runs (31 to 37 atoms): 680 to 4,460 s each on 8 vCPUs (AMD EPYC, Intel Xeon).", "a search by a learned potential (OrbMol-v2, with a cheap continuum and a closed-shell stand-in for the centre), with single points by B3LYP-D4 in C-PCM water in PySCF, 2 runs (28 to 37 atoms): 506 to 3,652 s each on 8 vCPUs (AMD EPYC).", "a search by a learned potential (OrbMol-v2, with a cheap continuum and a closed-shell stand-in for the centre), with single points and forces by B3LYP-D4 in C-PCM water in PySCF, 3 runs (28 to 37 atoms): 740 to 5,363 s each on 8 vCPUs (AMD EPYC).", "relaxation of the likeliest forms by B3LYP-D4 in C-PCM water, in PySCF (19 atoms): 372 s on 8 vCPUs (AMD EPYC).", "relaxation of the likeliest forms by B3LYP-D4 in C-PCM water, in PySCF, 2 runs (3 to 12 atoms): 17 to 85 s each on 4 vCPUs (AMD EPYC).", "vibrations by B3LYP-D4 in C-PCM water, in PySCF, 2 runs (3 to 12 atoms): 5 to 221 s each on 4 vCPUs (AMD EPYC).", "def2-TZVPD single points in PySCF, in four functionals in SMD water, and in ωB97M-V also in C-PCM and a vacuum, 6 runs (3 to 25 atoms): 11 to 1,536 s each on 4 vCPUs (AMD EPYC, Intel Xeon).", "def2-TZVPD single points in PySCF, in four functionals in SMD water, and in ωB97M-V also in C-PCM and a vacuum, 15 runs (25 to 34 atoms): 748 to 2,587 s each on 8 vCPUs (AMD EPYC, Intel Xeon).", "vibrations by B3LYP-D4 in C-PCM water, in PySCF, 7 runs (28 to 34 atoms): 882 to 1,307 s each on 32 vCPUs (AMD EPYC, Intel Xeon).", "vibrations by B3LYP-D4 in C-PCM water, in PySCF, 2 runs (22 to 25 atoms): 736 to 1,107 s each on 16 vCPUs (AMD EPYC).", "a search of outer waters by a learned potential (OrbMol-v2, with a cheap continuum), 9 runs (48 to 70 atoms): 767 to 2,349 s each on 32 vCPUs (AMD EPYC, Intel Xeon).", "relaxation with outer waters by B3LYP-D4 in C-PCM water, in PySCF, 12 runs (61 to 70 atoms): 1,302 to 3,275 s each on 32 vCPUs (AMD EPYC, Intel Xeon).", "a search of outer waters by a learned potential (OrbMol-v2, with a cheap continuum), with a closed-shell stand-in for the centre, 6 runs (61 to 70 atoms): 1,698 to 2,475 s each on 32 vCPUs (AMD EPYC).", "def2-TZVPD single points in PySCF, in three functionals in SMD water, 5 runs (61 to 64 atoms): 1,321 to 1,954 s each on 32 vCPUs (AMD EPYC, Intel Xeon).", "vibrations with outer waters by B3LYP-D4 in C-PCM water, in PySCF, 25 runs (48 to 70 atoms): 985 to 4,814 s each on 32 vCPUs (AMD EPYC, Intel Xeon).", "relaxation with outer waters by B3LYP-D4 in C-PCM water, in PySCF, 3 runs (48 atoms): 545 to 1,096 s each on 16 vCPUs (AMD EPYC).", "def2-TZVPD single points in PySCF, in three functionals in SMD water, 3 runs (48 atoms): 778 to 1,150 s each on 16 vCPUs (AMD EPYC, Intel Xeon).", "def2-TZVPD single points in PySCF, in four functionals in SMD water, and in ωB97M-V also in C-PCM and a vacuum (37 atoms): 1,455 s on 16 vCPUs (AMD EPYC).", "def2-TZVPD single points in PySCF, in three functionals in SMD water (70 atoms): 2,393 s on 60 vCPUs (Intel Xeon)."]}